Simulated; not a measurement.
{"material": "amorphous Mg₀.₇Ta₀.₃O₁.₄₅ on Ge", "family": "amorphous insulators on silicon, germanium and other cubic channels", "design": {"channel": "Ge", "host": "Mg", "guest": "Ta", "share": 0.3, "nitrogen": 0}, "what": "one periodic stack of amorphous Mg₀.₇Ta₀.₃O₁.₄₅ and Ge(001), with two interfaces", "formula": "Mg42Ta18Ge88O103", "method": "A stack is periodic, with two abrupt interfaces on Ge(001), and has no native oxide, interlayer, hydrogen or fixed charge. The insulator has just enough extra anions to take the electrons of the faces' cut bonds. The insulator was melted and quenched between the faces by the learned potential PET-MAD, with every mass set to 25 u, under restraints that keep the channel whole, its back bonds free of anions, the anions apart and the film unpolarised. Then r²SCAN relaxed it for up to about eight steps at one k-point, with the channel's inner planes held, and lined up the two sides by the potentials at their atoms. The insulator's edges are medians over 6 cells of the glass alone, which PET-MAD quenched and r²SCAN relaxed. They are from PBE0 with 1/ε∞ of exact exchange, in one snapshot of PET-MAD's zero-point and 300 K vibrations. The channel's edges are HSE06's at r²SCAN's lattice, with the valence edge raised as spin–orbit coupling raises r²SCAN's. The code is our DFT code, but for the channel's lattice and spin–orbit shift and the glass's ε∞, which are VASP's.", "check_against_measurements": {"summary": "This method failed its check, against internal photoemission from one group on 12 channels and photoemission from seven groups on silicon. Between channels, a change in the insulator's conduction edge over the channel's valence edge was 0.68 eV off (root mean square), where 0.5 was allowed and predicting no change gives 0.70. A change of insulator was 0.69 eV off for electrons, against 0.64, and 0.87 for holes, against 0.92. Without silica, both were about twice as far off as predicting no change. Against internal photoemission, the conduction edges of insulators other than silica lay 0.5 eV too low on silicon, on average, and 0.5 eV too high on germanium. Barriers for holes were 0.7 eV too high on average, and Al₂O₃'s and HfO₂'s on silicon 0.9 to 2.3 eV too high. Nine of the alloy channels weren't compared, SiGe among them. The channel's gap, which the barrier for electrons subtracts, is unchecked, as are the density, the permittivity and the bonds.", "properties": {}}, "caveats": ["The potential feels no long-range field, and it sets where the ions near the interface end up, and so the interface's dipole. Melting eight pairs again in r²SCAN moved their mean barriers by up to 0.7 eV, and the standard errors leave that out.", "A stack has a gap if r²SCAN gives it over 0.3 eV at its one k-point. The others are averaged in, and the mean is unsound if they are the majority.", "By our own rule, a cell is partly crystallised if its cations' strongest Bragg peak is over half a perfect crystal's. Glassy ones have 0.15 to 0.4 of it, and some lie between.", "The hybrid's gaps of these glasses can miss those of real films by about 2 eV either way. Silica's is 9.9 eV against a measured 8.9 (Afanas'ev and Stesmans, 2000)."], "this_stack": {"electron_barrier_ev": 2.486, "hole_barrier_ev": 3.14, "r2scan_gap_at_one_k_point_ev": 0.886}, "mean_of_all_stacks": {"electron_barrier_ev": 2.639, "hole_barrier_ev": 2.986, "percent_with_a_gap": 90.0}, "partly_crystallised": false, "strongest_bragg_peak_of_the_cations": 0.204, "mean_atom_of_the_channel_faces": {"bonds_to_insulator_anions": 2.0, "bonds_to_insulator_cations": 0.188, "bonds_along_the_face": 0.0, "share_with_under_four_bonds": 0.0}, "largest_force_left_ev_angstrom": 0.209, "quench_ps": 14.4, "structure_from_learned_potential": {"lattice_angstrom": [[11.361, 0.0, 0.0], [0.0, 11.361, 0.0], [0.0, 0.0, 32.319]], "sites_fractional": [["Ge", 0.0137, 0.0353, 0.4407], ["Ge", 0.2465, 0.244, 0.4494], ["Ge", 0.9984, 0.4892, 0.4368], ["Ge", 0.2764, 0.7793, 0.4387], ["Ge", 0.4789, 0.9939, 0.4538], ["Ge", 0.765, 0.3038, 0.4423], ["Ge", 0.5128, 0.5229, 0.4312], ["Ge", 0.7281, 0.7328, 0.4438], ["Ge", 0.1406, 0.3747, 0.3973], ["Ge", 0.3803, 0.1295, 0.4024], ["Ge", 0.1276, 0.8891, 0.3985], ["Ge", 0.38, 0.6443, 0.3919], ["Ge", 0.6331, 0.3901, 0.3909], ["Ge", 0.8678, 0.1426, 0.3996], ["Ge", 0.6217, 0.888, 0.4033], ["Ge", 0.8779, 0.6333, 0.3978], ["Ge", 0.0036, 0.2543, 0.3535], ["Ge", 0.2558, 0.008, 0.3538], ["Ge", 0.0051, 0.7578, 0.3542], ["Ge", 0.2559, 0.5063, 0.3526], ["Ge", 0.5028, 0.2517, 0.3542], ["Ge", 0.7509, 0.005, 0.3558], ["Ge", 0.5099, 0.7639, 0.3516], ["Ge", 0.7601, 0.5106, 0.3498], ["Ge", 0.125, 0.125, 0.3076], ["Ge", 0.375, 0.375, 0.3076], ["Ge", 0.125, 0.625, 0.3076], ["Ge", 0.375, 0.875, 0.3076], ["Ge", 0.625, 0.125, 0.3076], ["Ge", 0.875, 0.375, 0.3076], ["Ge", 0.625, 0.625, 0.3076], ["Ge", 0.875, 0.875, 0.3076], ["Ge", 0.0, 0.0, 0.2636], ["Ge", 0.25, 0.25, 0.2636], ["Ge", 0.0, 0.5, 0.2636], ["Ge", 0.25, 0.75, 0.2636], ["Ge", 0.5, 0.0, 0.2636], ["Ge", 0.75, 0.25, 0.2636], ["Ge", 0.5, 0.5, 0.2636], ["Ge", 0.75, 0.75, 0.2636], ["Ge", 0.125, 0.375, 0.2197], ["Ge", 0.375, 0.125, 0.2197], ["Ge", 0.125, 0.875, 0.2197], ["Ge", 0.375, 0.625, 0.2197], ["Ge", 0.625, 0.375, 0.2197], ["Ge", 0.875, 0.125, 0.2197], ["Ge", 0.625, 0.875, 0.2197], ["Ge", 0.875, 0.625, 0.2197], ["Ge", 0.0, 0.25, 0.1758], ["Ge", 0.25, 0.0, 0.1758], ["Ge", 0.0, 0.75, 0.1758], ["Ge", 0.25, 0.5, 0.1758], ["Ge", 0.5, 0.25, 0.1758], ["Ge", 0.75, 0.0, 0.1758], ["Ge", 0.5, 0.75, 0.1758], ["Ge", 0.75, 0.5, 0.1758], ["Ge", 0.125, 0.125, 0.1318], ["Ge", 0.375, 0.375, 0.1318], ["Ge", 0.125, 0.625, 0.1318], ["Ge", 0.375, 0.875, 0.1318], ["Ge", 0.625, 0.125, 0.1318], ["Ge", 0.875, 0.375, 0.1318], ["Ge", 0.625, 0.625, 0.1318], ["Ge", 0.875, 0.875, 0.1318], ["Ge", 0.0089, 0.9922, 0.0865], ["Ge", 0.2559, 0.2464, 0.0878], ["Ge", 0.9979, 0.5026, 0.0888], ["Ge", 0.2504, 0.75, 0.0867], ["Ge", 0.5015, 0.0005, 0.0888], ["Ge", 0.7555, 0.2475, 0.0893], ["Ge", 0.5021, 0.4992, 0.0858], ["Ge", 0.7551, 0.7443, 0.0876], ["Ge", 0.126, 0.375, 0.0491], ["Ge", 0.3889, 0.1305, 0.0434], ["Ge", 0.1327, 0.8724, 0.0384], ["Ge", 0.3777, 0.6291, 0.0423], ["Ge", 0.6395, 0.3757, 0.0453], ["Ge", 0.8846, 0.1232, 0.0468], ["Ge", 0.6247, 0.8678, 0.0477], ["Ge", 0.8808, 0.6266, 0.0417], ["Ge", 0.9881, 0.2702, 0.0046], ["Ge", 0.2824, 0.991, 0.0006], ["Ge", 0.0212, 0.7259, 0.9938], ["Ge", 0.2285, 0.5136, 0.0056], ["Ge", 0.5437, 0.2334, 0.0008], ["Ge", 0.7438, 0.0046, 0.0088], ["Ge", 0.4883, 0.774, 0.9995], ["Ge", 0.7759, 0.4812, 0.9989], ["O", 0.1886, 0.8718, 0.7083], ["O", 0.2122, 0.7455, 0.5618], ["O", 0.7401, 0.1151, 0.6323], ["O", 0.8934, 0.5932, 0.8315], ["O", 0.8786, 0.3672, 0.984], ["Mg", 0.8557, 0.571, 0.9021], ["O", 0.7301, 0.1419, 0.7204], ["O", 0.1609, 0.2468, 0.7885], ["O", 0.2706, 0.0865, 0.73], ["O", 0.262, 0.4533, 0.9581], ["Ta", 0.1471, 0.7134, 0.7091], ["O", 0.3266, 0.627, 0.8067], ["O", 0.317, 0.2487, 0.5878], ["Ta", 0.6716, 0.3654, 0.5452], ["Mg", 0.0664, 0.351, 0.7488], ["O", 0.2845, 0.6229, 0.7261], ["O", 0.1914, 0.6475, 0.656], ["O", 0.5079, 0.0532, 0.5031], ["O", 0.9143, 0.4049, 0.769], ["Mg", 0.1537, 0.5428, 0.9172], ["O", 0.7925, 0.6643, 0.7238], ["Mg", 0.6754, 0.6147, 0.5192], ["O", 0.023, 0.9494, 0.9232], ["O", 0.0663, 0.7084, 0.7624], ["Mg", 0.2591, 0.2902, 0.8461], ["Mg", 0.603, 0.129, 0.7621], ["O", 0.5329, 0.5433, 0.8248], ["O", 0.7421, 0.3988, 0.6993], ["O", 0.5037, 0.2726, 0.7564], ["Ta", 0.2833, 0.5035, 0.7673], ["Mg", 0.1076, 0.0947, 0.7498], ["Ta", 0.5612, 0.3953, 0.795], ["O", 0.5365, 0.3156, 0.8445], ["Mg", 0.078, 0.1334, 0.5207], ["Ta", 0.833, 0.4422, 0.8172], ["O", 0.4773, 0.9826, 0.8825], ["Ta", 0.8619, 0.8669, 0.9093], ["O", 0.7064, 0.5227, 0.782], ["O", 0.4222, 0.4429, 0.4622], ["O", 0.2697, 0.4567, 0.8776], ["O", 0.0483, 0.2291, 0.9557], ["Mg", 0.2618, 0.4822, 0.664], ["O", 0.1042, 0.2142, 0.879], ["Ta", 0.4727, 0.2637, 0.6085], ["Ta", 0.3985, 0.5553, 0.8595], ["Mg", 0.2904, 0.7479, 0.6191], ["Mg", 0.9397, 0.6806, 0.5852], ["O", 0.1349, 0.4872, 0.7872], ["Mg", 0.8611, 0.8937, 0.5224], ["O", 0.5337, 0.2267, 0.6642], ["O", 0.5215, 0.3176, 0.957], ["O", 0.996, 0.8113, 0.5479], ["Mg", 0.8205, 0.2818, 0.7408], ["O", 0.9612, 0.0062, 0.4906], ["Mg", 0.7253, 0.094, 0.9278], ["O", 0.3765, 0.8766, 0.4642], ["O", 0.119, 0.1456, 0.4596], ["O", 0.9116, 0.5668, 0.6323], ["O", 0.2556, 0.055, 0.9542], ["O", 0.3701, 0.3981, 0.8038], ["O", 0.6512, 0.9067, 0.6538], ["O", 0.0078, 0.0429, 0.5751], ["O", 0.6222, 0.6164, 0.4596], ["Mg", 0.6206, 0.3649, 0.9027], ["O", 0.835, 0.8269, 0.7923], ["O", 0.3563, 0.8848, 0.7803], ["O", 0.0307, 0.2848, 0.5479], ["Ta", 0.4785, 0.1421, 0.8641], ["O", 0.5093, 0.0253, 0.7259], ["Ta", 0.9426, 0.9478, 0.8063], ["Mg", 0.6211, 0.9309, 0.8471], ["Ta", 1.0, 0.4352, 0.6471], ["O", 0.9135, 0.9841, 0.6579], ["O", 0.9337, 0.3206, 0.8445], ["Mg", 0.5202, 0.5368, 0.6102], ["Mg", 0.6315, 0.0928, 0.5496], ["O", 0.9941, 0.4648, 0.9125], ["O", 0.5583, 0.5126, 0.546], ["O", 0.5296, 0.749, 0.9489], ["Mg", 0.5374, 0.7719, 0.6539], ["O", 0.9035, 0.3035, 0.6363], ["Mg", 0.438, 0.7611, 0.8118], ["Mg", 0.3273, 0.2289, 0.7648], ["O", 0.7698, 0.7293, 0.899], ["O", 0.1111, 0.5999, 0.9827], ["O", 0.5259, 0.4929, 0.7363], ["Ta", 0.1174, 0.918, 0.567], ["Mg", 0.0324, 0.1885, 0.8226], ["Mg", 0.8343, 0.6915, 0.6636], ["O", 0.6238, 0.186, 0.894], ["Ta", 0.9745, 0.3023, 0.9041], ["O", 0.9916, 0.7554, 0.6862], ["O", 0.7616, 0.2299, 0.5579], ["O", 0.6374, 0.619, 0.6667], ["O", 0.0359, 0.5616, 0.5594], ["Mg", 0.7398, 0.1797, 0.8439], ["O", 0.7884, 0.4877, 0.538], ["Mg", 0.063, 0.6276, 0.8163], ["Ta", 0.679, 0.5417, 0.7164], ["O", 0.2968, 0.3826, 0.7231], ["Mg", 0.3903, 0.8519, 0.9162], ["O", 0.1185, 0.6683, 0.8731], ["O", 0.8768, 0.0917, 0.8191], ["Mg", 0.4636, 0.3525, 0.6999], ["Ta", 0.1662, 0.6164, 0.5282], ["Mg", 0.9151, 0.7755, 0.7414], ["Mg", 0.7357, 0.6944, 0.8099], ["Mg", 0.4104, 0.4121, 0.5191], ["Ta", 0.1279, 0.819, 0.8996], ["Mg", 0.9146, 0.1969, 0.5861], ["O", 0.3654, 0.2305, 0.8937], ["O", 0.2864, 0.2597, 0.502], ["O", 0.9662, 0.9567, 0.746], ["O", 0.7517, 0.9697, 0.5624], ["O", 0.9656, 0.8539, 0.8585], ["Mg", 0.6106, 0.073, 0.6768], ["Ta", 0.3657, 0.9463, 0.7258], ["Mg", 0.3674, 0.129, 0.5392], ["O", 0.8427, 0.2113, 0.9106], ["Mg", 0.616, 0.6324, 0.9199], ["O", 0.2665, 0.4929, 0.5409], ["Mg", 0.0597, 0.9082, 0.6661], ["O", 0.1005, 0.0179, 0.8077], ["Ta", 0.7807, 0.9523, 0.6211], ["O", 0.8923, 0.3867, 0.4606], ["O", 0.055, 0.5272, 0.4853], ["O", 0.5114, 0.288, 0.5458], ["Mg", 0.1866, 0.3478, 0.568], ["O", 0.9805, 0.1999, 0.7306], ["O", 0.2127, 0.6974, 0.4783], ["O", 0.8311, 0.7882, 0.6138], ["O", 0.733, 0.5332, 0.9502], ["O", 0.4993, 0.5007, 0.905], ["O", 0.4045, 0.7115, 0.8755], ["O", 0.4474, 0.6886, 0.614], ["O", 0.6498, 0.1167, 0.9841], ["O", 0.6271, 0.3701, 0.6069], ["O", 0.2362, 0.9107, 0.8718], ["O", 0.4156, 0.4185, 0.642], ["O", 0.9674, 0.7392, 0.9416], ["Mg", 0.9526, 0.4315, 0.5247], ["O", 0.3591, 0.1393, 0.8195], ["O", 0.718, 0.3036, 0.7963], ["O", 0.2287, 0.7777, 0.9407], ["Mg", 0.7256, 0.2843, 0.6493], ["O", 0.7488, 0.4461, 0.8713], ["O", 0.0568, 0.4568, 0.6995], ["Mg", 0.1227, 0.0933, 0.9242], ["O", 0.7592, 0.9724, 0.8826], ["O", 0.2176, 0.0191, 0.5369], ["Mg", 0.3803, 0.3727, 0.9279], ["O", 0.7994, 0.9488, 0.9606], ["O", 0.766, 0.7597, 0.4965], ["O", 0.677, 0.3107, 0.4868], ["O", 0.6049, 0.0855, 0.8202], ["Mg", 0.2689, 0.9896, 0.8198], ["O", 0.4017, 0.898, 0.9839], ["O", 0.1705, 0.895, 0.6208], ["O", 0.1453, 0.4131, 0.6225], ["O", 0.5998, 0.7879, 0.8193], ["O", 0.4052, 0.8463, 0.6825], ["Mg", 0.8819, 0.0722, 0.7084], ["O", 0.503, 0.1068, 0.5916]]}, "structure_after_r2scan": {"lattice_angstrom": [[11.361, 0.0, 0.0], [0.0, 11.361, 0.0], [0.0, 0.0, 32.319]], "sites_fractional": [["Ge", 0.0003, 0.0211, 0.4359], ["Ge", 0.2306, 0.2309, 0.445], ["Ge", 0.9903, 0.4871, 0.4339], ["Ge", 0.2682, 0.7747, 0.4364], ["Ge", 0.4738, 0.9867, 0.4471], ["Ge", 0.7587, 0.2982, 0.4402], ["Ge", 0.5044, 0.5169, 0.4299], ["Ge", 0.7209, 0.7233, 0.4413], ["Ge", 0.133, 0.3723, 0.3965], ["Ge", 0.3732, 0.1253, 0.3998], ["Ge", 0.1217, 0.8825, 0.396], ["Ge", 0.3737, 0.6393, 0.3912], ["Ge", 0.626, 0.3854, 0.3904], ["Ge", 0.861, 0.1373, 0.3977], ["Ge", 0.6196, 0.8806, 0.4014], ["Ge", 0.8715, 0.6294, 0.3959], ["Ge", 0.9995, 0.2509, 0.3526], ["Ge", 0.2514, 0.0033, 0.3521], ["Ge", 0.0008, 0.7526, 0.3522], ["Ge", 0.2515, 0.5018, 0.3515], ["Ge", 0.4987, 0.2478, 0.3526], ["Ge", 0.7469, 0.0009, 0.3537], ["Ge", 0.5052, 0.7585, 0.3508], ["Ge", 0.7545, 0.5053, 0.349], ["Ge", 0.125, 0.125, 0.3076], ["Ge", 0.375, 0.375, 0.3076], ["Ge", 0.125, 0.625, 0.3076], ["Ge", 0.375, 0.875, 0.3076], ["Ge", 0.625, 0.125, 0.3076], ["Ge", 0.875, 0.375, 0.3076], ["Ge", 0.625, 0.625, 0.3076], ["Ge", 0.875, 0.875, 0.3076], ["Ge", 0.0, 0.0, 0.2636], ["Ge", 0.25, 0.25, 0.2636], ["Ge", 0.0, 0.5, 0.2636], ["Ge", 0.25, 0.75, 0.2636], ["Ge", 0.5, 0.0, 0.2636], ["Ge", 0.75, 0.25, 0.2636], ["Ge", 0.5, 0.5, 0.2636], ["Ge", 0.75, 0.75, 0.2636], ["Ge", 0.125, 0.375, 0.2197], ["Ge", 0.375, 0.125, 0.2197], ["Ge", 0.125, 0.875, 0.2197], ["Ge", 0.375, 0.625, 0.2197], ["Ge", 0.625, 0.375, 0.2197], ["Ge", 0.875, 0.125, 0.2197], ["Ge", 0.625, 0.875, 0.2197], ["Ge", 0.875, 0.625, 0.2197], ["Ge", 0.0, 0.25, 0.1758], ["Ge", 0.25, 0.0, 0.1758], ["Ge", 0.0, 0.75, 0.1758], ["Ge", 0.25, 0.5, 0.1758], ["Ge", 0.5, 0.25, 0.1758], ["Ge", 0.75, 0.0, 0.1758], ["Ge", 0.5, 0.75, 0.1758], ["Ge", 0.75, 0.5, 0.1758], ["Ge", 0.125, 0.125, 0.1318], ["Ge", 0.375, 0.375, 0.1318], ["Ge", 0.125, 0.625, 0.1318], ["Ge", 0.375, 0.875, 0.1318], ["Ge", 0.625, 0.125, 0.1318], ["Ge", 0.875, 0.375, 0.1318], ["Ge", 0.625, 0.625, 0.1318], ["Ge", 0.875, 0.875, 0.1318], ["Ge", 0.0068, 0.9921, 0.0863], ["Ge", 0.2554, 0.2457, 0.0875], ["Ge", 0.9973, 0.5005, 0.0882], ["Ge", 0.2491, 0.7482, 0.0868], ["Ge", 0.5022, 0.9983, 0.0886], ["Ge", 0.7537, 0.2471, 0.0885], ["Ge", 0.5007, 0.4967, 0.086], ["Ge", 0.7542, 0.744, 0.0876], ["Ge", 0.1221, 0.3697, 0.0472], ["Ge", 0.3825, 0.1212, 0.0429], ["Ge", 0.1274, 0.8666, 0.0382], ["Ge", 0.3715, 0.6222, 0.0419], ["Ge", 0.6297, 0.3676, 0.0435], ["Ge", 0.8794, 0.1187, 0.045], ["Ge", 0.6229, 0.8643, 0.0461], ["Ge", 0.8729, 0.6199, 0.0408], ["Ge", 0.9817, 0.265, 0.0029], ["Ge", 0.2766, 0.9813, 0.0], ["Ge", 0.0137, 0.7194, 0.9941], ["Ge", 0.221, 0.5094, 0.0033], ["Ge", 0.5348, 0.2199, 0.9993], ["Ge", 0.7407, 0.9983, 0.0058], ["Ge", 0.482, 0.766, 0.0], ["Ge", 0.7655, 0.4737, 0.9978], ["O", 0.1479, 0.843, 0.7051], ["O", 0.1995, 0.7429, 0.5618], ["O", 0.7032, 0.0918, 0.6309], ["O", 0.8796, 0.5547, 0.8306], ["O", 0.8747, 0.3665, 0.9854], ["Mg", 0.8291, 0.5443, 0.8952], ["O", 0.691, 0.1108, 0.718], ["O", 0.1213, 0.2171, 0.7841], ["O", 0.2324, 0.0608, 0.7278], ["O", 0.2501, 0.4415, 0.9565], ["Ta", 0.105, 0.6844, 0.7069], ["O", 0.291, 0.6012, 0.8069], ["O", 0.2961, 0.2296, 0.5821], ["Ta", 0.6577, 0.352, 0.5433], ["Mg", 0.0345, 0.3271, 0.7436], ["O", 0.2471, 0.6047, 0.7242], ["O", 0.1501, 0.6418, 0.6507], ["O", 0.5029, 0.0487, 0.4957], ["O", 0.8826, 0.3709, 0.7661], ["Mg", 0.1317, 0.5183, 0.9151], ["O", 0.739, 0.6487, 0.7209], ["Mg", 0.6731, 0.6056, 0.5177], ["O", 0.0184, 0.9393, 0.9105], ["O", 0.0243, 0.6856, 0.7608], ["Mg", 0.2294, 0.2648, 0.8448], ["Mg", 0.5605, 0.0945, 0.7573], ["O", 0.5053, 0.5122, 0.8188], ["O", 0.7175, 0.3701, 0.6936], ["O", 0.4662, 0.2426, 0.7522], ["Ta", 0.2515, 0.4794, 0.7637], ["Mg", 0.0663, 0.074, 0.7453], ["Ta", 0.5277, 0.3612, 0.7908], ["O", 0.5045, 0.2824, 0.8403], ["Mg", 0.0897, 0.1335, 0.5153], ["Ta", 0.8032, 0.4182, 0.8134], ["O", 0.4506, 0.9518, 0.8812], ["Ta", 0.8453, 0.8428, 0.9061], ["O", 0.6779, 0.4945, 0.7754], ["O", 0.4153, 0.4423, 0.4633], ["O", 0.2457, 0.428, 0.876], ["O", 0.0318, 0.2197, 0.9532], ["Mg", 0.269, 0.5154, 0.6357], ["O", 0.076, 0.1924, 0.8759], ["Ta", 0.4487, 0.2444, 0.6037], ["Ta", 0.3744, 0.5248, 0.8557], ["Mg", 0.2598, 0.7576, 0.623], ["Mg", 0.924, 0.6712, 0.5846], ["O", 0.1032, 0.4624, 0.783], ["Mg", 0.8499, 0.8822, 0.5191], ["O", 0.4746, 0.1899, 0.6592], ["O", 0.5035, 0.2922, 0.9538], ["O", 0.9803, 0.8038, 0.5477], ["Mg", 0.7855, 0.2514, 0.7372], ["O", 0.949, 0.9841, 0.4848], ["Mg", 0.704, 0.0717, 0.924], ["O", 0.3727, 0.871, 0.4593], ["O", 0.103, 0.1335, 0.4528], ["O", 0.8872, 0.5486, 0.6277], ["O", 0.2393, 0.0556, 0.9566], ["O", 0.3374, 0.373, 0.8017], ["O", 0.6102, 0.8793, 0.6471], ["O", 0.9991, 0.0444, 0.5666], ["O", 0.6167, 0.6075, 0.4575], ["Mg", 0.5964, 0.332, 0.8983], ["O", 0.7867, 0.799, 0.791], ["O", 0.3169, 0.8582, 0.7707], ["O", 0.0219, 0.2825, 0.5404], ["Ta", 0.447, 0.1095, 0.8612], ["O", 0.4708, 0.993, 0.7195], ["Ta", 0.9012, 0.918, 0.8024], ["Mg", 0.5941, 0.8992, 0.8435], ["Ta", 0.987, 0.4241, 0.6414], ["O", 0.8766, 0.9573, 0.6527], ["O", 0.895, 0.2893, 0.8426], ["Mg", 0.5155, 0.514, 0.6109], ["Mg", 0.6213, 0.0784, 0.5426], ["O", 0.9701, 0.4433, 0.9089], ["O", 0.5547, 0.5156, 0.5481], ["O", 0.5155, 0.7235, 0.9495], ["Mg", 0.4981, 0.7431, 0.6515], ["O", 0.8965, 0.2891, 0.628], ["Mg", 0.3697, 0.7571, 0.8176], ["Mg", 0.2891, 0.2067, 0.7624], ["O", 0.7552, 0.7067, 0.899], ["O", 0.1068, 0.5984, 0.9792], ["O", 0.4949, 0.4615, 0.7291], ["Ta", 0.1016, 0.9139, 0.5637], ["Mg", 0.9976, 0.16, 0.8206], ["Mg", 0.7946, 0.6663, 0.6587], ["O", 0.5991, 0.1541, 0.8881], ["Ta", 0.9461, 0.2818, 0.9013], ["O", 0.9478, 0.7278, 0.6839], ["O", 0.7458, 0.2145, 0.5557], ["O", 0.6104, 0.5888, 0.6593], ["O", 0.0219, 0.5587, 0.5562], ["Mg", 0.7003, 0.1508, 0.8356], ["O", 0.7767, 0.4717, 0.5354], ["Mg", 0.0404, 0.6034, 0.8147], ["Ta", 0.6461, 0.5085, 0.7108], ["O", 0.2613, 0.3521, 0.724], ["Mg", 0.385, 0.8172, 0.9174], ["O", 0.0925, 0.6452, 0.8735], ["O", 0.8392, 0.064, 0.8149], ["Mg", 0.4154, 0.3234, 0.6944], ["Ta", 0.1539, 0.6166, 0.527], ["Mg", 0.8716, 0.7473, 0.7392], ["Mg", 0.6622, 0.6739, 0.7931], ["Mg", 0.4113, 0.4404, 0.5211], ["Ta", 0.116, 0.8053, 0.8898], ["Mg", 0.9108, 0.1922, 0.5762], ["O", 0.3385, 0.2013, 0.8918], ["O", 0.2554, 0.2355, 0.4988], ["O", 0.9191, 0.9264, 0.7423], ["O", 0.7344, 0.9544, 0.5579], ["O", 0.9388, 0.8231, 0.8539], ["Mg", 0.5736, 0.0507, 0.6724], ["Ta", 0.3233, 0.9224, 0.7179], ["Mg", 0.3572, 0.1137, 0.533], ["O", 0.8125, 0.2041, 0.9162], ["Mg", 0.5901, 0.5991, 0.9194], ["O", 0.255, 0.4928, 0.5404], ["Mg", 0.0201, 0.8787, 0.6629], ["O", 0.0588, 0.9909, 0.8021], ["Ta", 0.7438, 0.9298, 0.6168], ["O", 0.8836, 0.3854, 0.4575], ["O", 0.0468, 0.5284, 0.4821], ["O", 0.4918, 0.2975, 0.5414], ["Mg", 0.176, 0.3398, 0.5624], ["O", 0.9426, 0.173, 0.7227], ["O", 0.2083, 0.6968, 0.478], ["O", 0.7958, 0.7656, 0.6087], ["O", 0.7178, 0.5132, 0.9484], ["O", 0.4786, 0.4679, 0.9008], ["O", 0.3835, 0.6759, 0.877], ["O", 0.3921, 0.6389, 0.6201], ["O", 0.6383, 0.1036, 0.9822], ["O", 0.612, 0.346, 0.6049], ["O", 0.2249, 0.8559, 0.8509], ["O", 0.3981, 0.397, 0.6353], ["O", 0.9517, 0.7438, 0.9446], ["Mg", 0.9426, 0.4296, 0.5205], ["O", 0.3244, 0.1129, 0.8171], ["O", 0.683, 0.2758, 0.7913], ["O", 0.2161, 0.7875, 0.9329], ["Mg", 0.7248, 0.2625, 0.6412], ["O", 0.7163, 0.4238, 0.867], ["O", 0.0193, 0.4416, 0.6962], ["Mg", 0.1074, 0.0832, 0.9241], ["O", 0.734, 0.9433, 0.8801], ["O", 0.2109, 0.0029, 0.5327], ["Mg", 0.3581, 0.3461, 0.9256], ["O", 0.7904, 0.9408, 0.9572], ["O", 0.7606, 0.748, 0.4938], ["O", 0.6685, 0.2994, 0.4846], ["O", 0.5672, 0.0524, 0.8156], ["Mg", 0.2287, 0.9715, 0.8071], ["O", 0.3926, 0.8855, 0.9816], ["O", 0.1372, 0.8953, 0.6194], ["O", 0.1343, 0.411, 0.6165], ["O", 0.5398, 0.7667, 0.8145], ["O", 0.3586, 0.8336, 0.6693], ["Mg", 0.8415, 0.0426, 0.7041], ["O", 0.4865, 0.0951, 0.5798]]}, "definitions": "The barrier for holes is the channel's valence edge less the insulator's, and that for electrons is the insulator's conduction edge less the channel's. By our own rule, the glass's valence edge passes over one filled level for every 20 anions, which in oxides usually puts it 0.2 to 0.7 eV under the highest, and with nitrogen can put it further. Its conduction edge passes over up to as many empty levels that are spread over fewer than ten atoms.", "run_times": ["r²SCAN and HSE06 on the channel's crystal in our DFT code (8 atoms): 44 s on 16 vCPUs (Intel Xeon).", "melt, quench and vibrations of the glass with PET-MAD, 6 runs (115 atoms): 2,219 to 2,625 s each on 4 vCPUs (AMD EPYC).", "r²SCAN relaxation of the glass in our DFT code, 6 runs (115 atoms): 159 to 523 s each on 16 vCPUs (AMD EPYC).", "levels of the glass in our DFT code, once with HSE06 and twice with dielectric-dependent PBE0, 6 runs (115 atoms): 299 to 588 s each on 16 vCPUs (AMD EPYC).", "melt and quench of the insulator on the channel with PET-MAD, 10 runs (251 atoms): 782 to 1,534 s each on 16 vCPUs (AMD EPYC, Intel Xeon).", "r²SCAN relaxation of the stack in our DFT code, 10 runs (251 atoms): 276 to 658 s each on 16 vCPUs (AMD EPYC, Intel Xeon)."]}